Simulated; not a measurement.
{"formula": "BaAgIrF6", "space_group": "P312", "property": "Bader charges", "method": {"name": "r²SCAN, with Bader's analysis of the density", "program": "our DFT code", "known_error": "In our tests on over 100 crystals, our DFT code's and VASP's mean charges of an element differed by 0.01 e in the median, and by about 0.3 e at most, in perchlorates, where our DFT code's match a calculation with all the electrons."}, "notes": ["A Bader charge is not an oxidation state: in a salt it's usually smaller, and in an alloy it also counts how the atoms share the space.", "Our own script averages the atoms' charges, and gives any maximum of the density on a bond between two like atoms of a non-metal or metalloid to those atoms.", "The values leave out spin–orbit coupling.", "The remaining notes are on the crystal's structure and ground state.", "r²SCAN puts Cu's and Ag's filled d levels too high, so such a compound's gap is typically 1 to 2 eV too narrow, and can close.", "With spin–orbit coupling a gap in r²SCAN is usually too narrow, so it needn't be nearer the real one than the gap without."], "structure": {"cell": {"a": 5.931, "c": 5.243}, "sites": [["Ag", "1a", 0, 0, 0], ["Ba", "1d", "1/3", "2/3", 0.5], ["Ir", "1e", "2/3", "1/3", 0], ["F", "6l", 0.3855, 0.0511, 0.785]], "relaxed_in": "r²SCAN", "starting_structure": "a calculated one from the Alexandria database"}, "values": {"mean_charges_e": {"Ag": 0.78, "Ba": 1.77, "Ir": 1.73, "F": -0.71}, "mean_basin_volumes_Å3": {"Ag": 20.8, "Ba": 27.1, "Ir": 14.2, "F": 15.7}}, "ground_state": {"method": "r²SCAN", "program": "our DFT code", "energy_above_hull_meV_per_atom": 99, "magnetic_order": "none"}, "notes_on_the_results": {"notes": ["The basins leave out 2% of the cell, where the density is under 0.001 electrons per bohr³."]}, "run_times": {"this_property": ["Our DFT code, r²SCAN single point with Bader charges (9 atoms, 7×7×7 k-mesh): 17 s on 4 vCPUs (AMD EPYC)."]}}